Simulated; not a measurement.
{"step": "Al(CH3)3I* → Al(CH3)2I* + CH3*", "face": "Al₃Ti(110)", "about": "Part of a network of reactions for the thermal atomic layer deposition of Al3Ti on itself. The slab was cut from the crystal at rev-vdW-DF2's lattice (a = 3.833, c = 8.610 Å), and is 8.1 Å thick, with its lowest 57% of atoms held and Al outermost. In rev-vdW-DF2 it had the lowest surface energy of 23 endings of 9 low-index faces that aren't polar, each in its smallest cell, at chemical potentials midway between those of the film's equilibria with its two neighbouring solids. In rev-vdW-DF2's tests of this slab with Cl, CO and an adatom, a finer k-mesh than the energies' moved an energy of adsorption by up to 0.03 eV (1.9%), a wider cell (where the site was the same) by 0.007 eV (0.5%), and more held layers by 0.07 eV (4.5%), where the percentages are of those energies' mean size.", "method": "Plane-wave PAW DFT in our DFT code. rev-vdW-DF2 made the structures and vibrations, from starts that learned potentials proposed, and r²SCAN+rVV10, optB88-vdW and RPBE are single points on those structures. optB88-vdW is close kin to rev-vdW-DF2, so their agreement shows little, and RPBE has no dispersion, so it binds large fragments too weakly. A star marks what is adsorbed. Each fragment is alone in its cell on a clean face, where a film that grows is crowded and rough. Energies are electronic, with no zero-point energy unless they say so. The slab is Al66Ti18, with its lowest 48 atoms held, in a cell of 1.40 nm² by 27.5 Å, with a dipole correction. Its k-mesh is 2×2 shifted for structures and 3×3 shifted for energies, which are extrapolated from a Gaussian smearing of 0.2 eV. Each energy had a search for lower electronic states. rev-vdW-DF2's also tested for a magnet, and the other methods have spin only where it found one. Wavenumbers are with the slab held still, so by the reduced mass the stretch of a bond to one of its atoms is too low, by up to about half where that atom is much the lighter. Reactants and products are each at their lowest found, and apart, from runs that aren't among those timed here. Atoms count as bonded within 1.22 times the sum of their covalent radii plus 0.1 Å, and hollows of different stacking aren't told apart.", "search": "The learned potential PET-MAD began 18 scans and 40 guesses with the bonds half made, and refined the lowest, which it also tried at 24 other places. Another learned potential climbed from 32 copies of the lowest tops. DFT tried 4 of the lowest paths, and a lower one may exist. Moves between sites and conformers are taken to be faster than the step. One calculator jumped between all these structures, which is the likely cause of any warning on its trajectory's energy.", "known_errors": ["Against 15 barriers of small molecules on Ru, Rh, Ir and NiAl, derived from measurements (three are those of functionals that match molecular beams, one of them RPBE), the mean absolute error was 0.41 eV (46% of the mean size) in rev-vdW-DF2, 0.50 (55%) in r²SCAN+rVV10, 0.35 (39%) in optB88-vdW and 0.16 (18%) in RPBE. On average rev-vdW-DF2 put the 7 from the gas 0.56 eV (77%) too low, the 5 splittings on the surface 0.29 eV (31%) too low and the 3 recombinations 0.28 eV (22%) too high. In rev-vdW-DF2, 29 differences between them of over 0.2 eV (0.87 on average) were 58% off, and 86% had the right sign. So rev-vdW-DF2 missed our pass mark (0.2 eV and 25%, with differences under 50% off and 85% right in sign). RPBE met it. Trends between faces are barely tested. No measured case had a halogen, a precursor or a large ligand, or was on Mo or a silicide.", "In all 26 whole reactions that were checked against tabulated enthalpies (of metal halides, carbonyls and RuO₄), all four methods put the way from the gaseous precursor to the film too far uphill, by a mean 1.6 to 1.9 eV a molecule (47% to 57% of the mean size). Their spread doesn't show this error, and how it's shared among the steps is unknown.", "A random 162 steps were searched again on PET-MAD alone, about three times as hard and from another seed. In rev-vdW-DF2 its top was over 0.1 eV lower (about 14% of a typical barrier) in 24, and that much higher in 11. Only 10 of the lower ones were converged saddles that lead to the products, and those were at most 0.5 eV lower.", "As a test of the program alone, VASP made r²SCAN+rVV10 single points on the same structures for 1099 steps of smaller fragments without spin. Its barriers differed from our DFT code's by a mean 0.004 eV (0.6% of their mean size), and by at most 0.03."], "outcome": "On the lowest proposed path DFT couldn't converge this step's saddle, so the barrier is only an estimate, which may be too high or too low. The top is no stationary point: DFT relaxed it with its reacting coordinates held where PET-MAD's path was highest, and with springs on any other bond within the adsorbate that was about to part. ", "reaction_energy_eV": {"rev-vdW-DF2": -0.38, "r²SCAN+rVV10": -0.38, "optB88-vdW": -0.28, "RPBE": -0.2, "range": "0.18 eV, 58% of their mean size (0.10 eV without RPBE)", "signs": "agree"}, "in_rev-vdW-DF2": {"apart": {"Al(CH3)3I*": "I to 1 Al", "Al(CH3)2I*": "Al to 4 Al and 1 Ti; I to 2 Al", "CH3*": "C to 1 Al"}, "at_the_top": {"bonds_to_the_slab_Å": {"C10–Al(s)": [2.02], "I14–Al(s)": [3.12]}, "own_bonds_Å": {"Al1–C2": 1.95, "Al1–C6": 1.95, "Al1–I14": 2.58}, "bader_charge_e": -0.75, "bader_charges_e": {"Al1": 2.16, "C2": -0.76, "C6": -0.74, "C10": -0.67, "I14": -0.74}, "work_function_eV": {"clean": 4.3, "with_it": 3.96}, "largest_move_of_a_slab_atom_Å": 0.29, "wavenumbers_cm-1": "22i 5 22 34 40 51 62 84 101 116 123 128 146 166 265 452 560 579 587 624 631 673 705 724 1130 1172 1184 1379 1387 1392 1394 1398 1403 2901 2923 2934 2973 2991 2996 3006 3018 3028", "structure_Å": "Al1 0.00 0.00 3.83; C2 -0.30 1.84 3.24; H3 -1.21 1.93 2.63; H4 0.55 2.21 2.64; H5 -0.42 2.48 4.12; C6 -0.92 -1.04 5.20; H7 -1.94 -0.67 5.36; H8 -0.97 -2.10 4.94; H9 -0.37 -0.96 6.15; C10 -3.18 -0.59 2.30; H11 -2.37 -1.24 2.67; H12 -4.12 -1.03 2.65; H13 -3.09 0.41 2.76; I14 2.23 -1.07 3.09; Al(s) -3.12 -0.45 0.29; Al(s) 2.30 -0.43 0.04"}}, "run_times": ["a search for a fragment's poses with the learned potential PET-MAD (98 atoms): 614 s on 16 vCPUs (AMD EPYC).", "a search for a step's saddles with the learned potential PET-MAD (98 atoms): 3,447 s on 16 vCPUs (Intel Xeon).", "rev-vdW-DF2 search for a saddle and its ends in our DFT code, with the learned potential PET-MAD choosing the steps, 2 runs (98 atoms): 219 to 3,837 s each on 16 vCPUs (Intel Xeon).", "rev-vdW-DF2 relaxation of a slab in our DFT code (84 atoms): 22 s on 16 vCPUs (AMD EPYC).", "rev-vdW-DF2 single point on a slab in our DFT code, with a search for lower electronic states, 3 runs (84 to 98 atoms): 15 to 293 s each on 16 vCPUs (AMD EPYC).", "r²SCAN+rVV10 single point on a slab in our DFT code, with a search for lower electronic states, 2 runs (84 to 98 atoms): 85 to 384 s each on 16 vCPUs (AMD EPYC, Intel Xeon).", "optB88-vdW single point on a slab in our DFT code, with a search for lower electronic states, 2 runs (84 to 98 atoms): 29 to 154 s each on 16 vCPUs (AMD EPYC, Intel Xeon).", "RPBE single point on a slab in our DFT code, with a search for lower electronic states, 2 runs (84 to 98 atoms): 21 to 41 s each on 16 vCPUs (AMD EPYC).", "searches for saddles and their ends with a learned potential, and not DFT (98 atoms): 23 s on one shared H100.", "rev-vdW-DF2 force constants of an adsorbate by finite differences in our DFT code, 3 runs (98 atoms): 290 to 1,193 s each on 16 vCPUs (AMD EPYC, Intel Xeon)."]}